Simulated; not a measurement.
{"formula": "Ti2PdPt", "space_group": "Cmmm", "property": "plasma frequency and Fermi velocity", "method": {"name": "r²SCAN", "program": "The DFT code and BoltzTraP2 26.3.1", "known_error": "In our tests on 28 metals, its plasma frequencies missed the measured ones by 13% in the median and were mostly too high, most of all in the magnets Fe and FeSn, at 1.7 and 2.6 times the measured."}, "notes": ["BoltzTraP2 interpolated the bands from 1839 irreducible k-points. The sums over the Fermi surface are at 300 K, without spin–orbit coupling. The plasma frequency is Drude's, unscreened. All electrons are taken to have one mean free path λ, which isn't calculated. Correlations that make electrons heavier are left out.", "These are the figures of the magnetic order that is given, and can change much with that order.", "The remaining notes are on the crystal's structure and ground state.", "r²SCAN can give a metal moments that are too large, or that the real one lacks, and can choose the wrong order."], "values": {"plasma_frequency_eV": 4.77, "rms_fermi_velocity_1e5_m_per_s": 4.37, "resistivity_times_mean_free_path_1e-16_ohm_m2": 9.91, "lowest_plasma_frequency_eV": 4.43, "highest_plasma_frequency_eV": 5.33, "resistivity_times_mean_free_path_along_best_axis_1e-16_ohm_m2": 8.34, "resistivity_times_mean_free_path_along_worst_axis_1e-16_ohm_m2": 11.0}, "structure": {"cell": {"a": 5.658, "b": 7.695, "c": 2.829}, "sites": [["Ti", "4e", 0.25, 0.25, 0], ["Pd", "2c", 0.5, 0, 0.5], ["Pt", "2d", 0, 0, 0.5]], "relaxed_in": "r²SCAN", "starting_structure": "a calculated one from the Alexandria database"}, "ground_state": {"method": "r²SCAN", "program": "dft", "energy_above_hull_meV_per_atom": 24, "magnetic_order": "antiferromagnetic"}, "notes_on_the_results": {"notes": ["The plasma frequency is 5.33 eV along b, 4.49 along c and 4.43 along a, with a root mean square of 4.77. On their own k-mesh, these sums have 0.70 states per eV and atom at the Fermi level.", "The resistivity times λ is 8.34 × 10⁻¹⁶ Ω m² along b, 10.9 along c and 11.0 along a, with a harmonic mean of 9.91."]}, "run_times": {"this_property": ["r²SCAN single point with band energies, 10 runs (8 atoms, 1,728 k-points, spin-polarised): from 26 s (bands at 120 k-points) to 48 s (bands at 320 k-points) on 16 vCPUs (AMD EPYC), summing to 6.0 min.", "BoltzTraP2, band interpolation and Boltzmann transport, 4 runs (8 atoms, 18 bands): from 8 s (120 irreducible k-points) to 25 s (1,839 irreducible k-points) on 4 vCPUs (AMD EPYC), summing to 54 s.", "Together these used 1.7 vCPU-hours."]}}